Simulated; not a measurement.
{"formula": "La8Si5ON14", "space_group": "P-1", "property": "electric field gradients and quadrupole couplings", "method": {"name": "r²SCAN", "program": "dft", "known_error": "In our tests on 74 crystals, 83 quadrupole couplings of various elements lay typically 10% from the measured ones, and within 25% four times in five, though small ones can be far off."}, "notes": ["The gradients are for atoms at rest. Vzz is the tensor's principal value of largest size. A coupling is the size of eQVzz/h, for the isotope's tabulated quadrupole moment Q (Stone, IAEA, INDC(NDS)-0833, 2021). A site's number counts its element's sites in the structure's order.", "The remaining notes are on the crystal's structure and ground state.", "The gap in r²SCAN is typically 20 to 30% too narrow, by our tests."], "caution": "Some of these results are doubtful; see the notes after them.", "structure": {"cell": {"a": 5.748, "b": 11.394, "c": 13.475, "alpha": 67.71, "beta": 90, "gamma": 89.14}, "sites": [["La", "2i", 0.1822, 0.3947, 0.4152], ["La", "2i", 0.2384, 0.0819, 0.1562], ["La", "2i", 0.2439, 0.5016, 0.0962], ["La", "2i", 0.2539, 0.8863, 0.5151], ["La", "2i", 0.2596, 0.7118, 0.7993], ["La", "2i", 0.2614, 0.082, 0.6712], ["La", "2i", 0.2961, 0.8147, 0.0403], ["La", "2i", 0.302, 0.4012, 0.7219], ["Si", "2i", 0.168, 0.0937, 0.8932], ["Si", "2i", 0.1921, 0.7213, 0.2941], ["Si", "2i", 0.2329, 0.1642, 0.3489], ["Si", "2i", 0.2342, 0.3352, 0.967], ["Si", "2i", 0.3104, 0.6275, 0.4796], ["O", "2i", 0.2358, 0.3192, 0.2679], ["N", "1a", 0, 0, 0], ["N", "1h", 0.5, 0.5, 0.5], ["N", "2i", 0.0046, 0.0938, 0.312], ["N", "2i", 0.0132, 0.6992, 0.9551], ["N", "2i", 0.0346, 0.852, 0.2124], ["N", "2i", 0.0439, 0.622, 0.4104], ["N", "2i", 0.1926, 0.1538, 0.4787], ["N", "2i", 0.2186, 0.4828, 0.8645], ["N", "2i", 0.2599, 0.6454, 0.5983], ["N", "2i", 0.2794, 0.2181, 0.9162], ["N", "2i", 0.2865, 0.623, 0.2293], ["N", "2i", 0.3845, 0.0026, 0.8695], ["N", "2i", 0.412, 0.7583, 0.3701], ["N", "2i", 0.4765, 0.3239, 0.0471], ["N", "2i", 0.4879, 0.0904, 0.3371]], "relaxed_in": "r²SCAN", "starting_structure": "a calculated one from the Materials Project"}, "values": {"sites": {"La1": {"Vzz_1e21_V_per_m2": -19.2, "asymmetry": 0.82, "isotope": "139La", "quadrupole_coupling_size_MHz": 95.5, "highest_NQR_line_MHz": 19.0}, "La2": {"Vzz_1e21_V_per_m2": -17.6, "asymmetry": 0.37, "isotope": "139La", "quadrupole_coupling_size_MHz": 87.6, "highest_NQR_line_MHz": 18.5}, "La3": {"Vzz_1e21_V_per_m2": 13.5, "asymmetry": 0.4, "isotope": "139La", "quadrupole_coupling_size_MHz": 67.5, "highest_NQR_line_MHz": 14.2}, "La4": {"Vzz_1e21_V_per_m2": -8.9, "asymmetry": 0.73, "isotope": "139La", "quadrupole_coupling_size_MHz": 44.4, "highest_NQR_line_MHz": 8.97}, "La5": {"Vzz_1e21_V_per_m2": -19.8, "asymmetry": 0.13, "isotope": "139La", "quadrupole_coupling_size_MHz": 98.7, "highest_NQR_line_MHz": 21.1}, "La6": {"Vzz_1e21_V_per_m2": 14.7, "asymmetry": 0.5, "isotope": "139La", "quadrupole_coupling_size_MHz": 73.0, "highest_NQR_line_MHz": 15.2}, "La7": {"Vzz_1e21_V_per_m2": 13.7, "asymmetry": 0.86, "isotope": "139La", "quadrupole_coupling_size_MHz": 68.3, "highest_NQR_line_MHz": 13.5}, "La8": {"Vzz_1e21_V_per_m2": -14.1, "asymmetry": 0.28, "isotope": "139La", "quadrupole_coupling_size_MHz": 70.1, "highest_NQR_line_MHz": 14.9}, "Si1": {"Vzz_1e21_V_per_m2": -2.6, "asymmetry": 0.67}, "Si2": {"Vzz_1e21_V_per_m2": 2.06, "asymmetry": 0.13}, "Si3": {"Vzz_1e21_V_per_m2": 2.72, "asymmetry": 0.12}, "Si4": {"Vzz_1e21_V_per_m2": 1.51, "asymmetry": 0.6}, "Si5": {"Vzz_1e21_V_per_m2": -3.05, "asymmetry": 0.37}, "O": {"Vzz_1e21_V_per_m2": 2.96, "asymmetry": 0.59, "isotope": "17O", "quadrupole_coupling_size_MHz": 1.83, "highest_NQR_line_MHz": 0.519}, "N1": {"Vzz_1e21_V_per_m2": -2.12, "asymmetry": 0.89, "Vzz_axis": "at 81° to its shortest bond (to Si)", "isotope": "14N", "quadrupole_coupling_size_MHz": 1.05, "highest_NQR_line_MHz": 1.02}, "N2": {"Vzz_1e21_V_per_m2": 2.44, "asymmetry": 0.01, "Vzz_axis": "at 13° to its shortest bond (to Si)", "isotope": "14N", "quadrupole_coupling_size_MHz": 1.2, "highest_NQR_line_MHz": 0.906}, "N3": {"Vzz_1e21_V_per_m2": -0.92, "asymmetry": 0.92, "Vzz_axis": "at 14° to its shortest bond (to Si)", "isotope": "14N", "quadrupole_coupling_size_MHz": 0.453, "highest_NQR_line_MHz": 0.443}, "N4": {"Vzz_1e21_V_per_m2": -1.02, "asymmetry": 0.99, "isotope": "14N", "quadrupole_coupling_size_MHz": 0.503, "highest_NQR_line_MHz": 0.502}, "N5": {"Vzz_1e21_V_per_m2": 2.08, "asymmetry": 0.81, "Vzz_axis": "at 18° to its shortest bond (to Si)", "isotope": "14N", "quadrupole_coupling_size_MHz": 1.03, "highest_NQR_line_MHz": 0.978}, "N6": {"Vzz_1e21_V_per_m2": 2.37, "asymmetry": 0.45, "Vzz_axis": "at 70° to its shortest bond (to Si)", "isotope": "14N", "quadrupole_coupling_size_MHz": 1.17, "highest_NQR_line_MHz": 1.01}, "N7": {"Vzz_1e21_V_per_m2": -1.06, "asymmetry": 0.81, "Vzz_axis": "at 13° to its shortest bond (to Si)", "isotope": "14N", "quadrupole_coupling_size_MHz": 0.523, "highest_NQR_line_MHz": 0.498}, "N8": {"Vzz_1e21_V_per_m2": 1.03, "asymmetry": 0.8, "Vzz_axis": "at 86° to its shortest bond (to Si)", "isotope": "14N", "quadrupole_coupling_size_MHz": 0.511, "highest_NQR_line_MHz": 0.486}, "N9": {"Vzz_1e21_V_per_m2": -1.42, "asymmetry": 0.29, "Vzz_axis": "at 82° to its shortest bond (to Si)", "isotope": "14N", "quadrupole_coupling_size_MHz": 0.702, "highest_NQR_line_MHz": 0.578}, "N10": {"Vzz_1e21_V_per_m2": -1.53, "asymmetry": 0.89, "Vzz_axis": "at 76° to its shortest bond (to Si)", "isotope": "14N", "quadrupole_coupling_size_MHz": 0.755, "highest_NQR_line_MHz": 0.734}, "N11": {"Vzz_1e21_V_per_m2": 1.44, "asymmetry": 0.19, "Vzz_axis": "at 39° to its shortest bond (to Si)", "isotope": "14N", "quadrupole_coupling_size_MHz": 0.713, "highest_NQR_line_MHz": 0.569}, "N12": {"Vzz_1e21_V_per_m2": 1.78, "asymmetry": 0.94, "Vzz_axis": "at 80° to its shortest bond (to Si)", "isotope": "14N", "quadrupole_coupling_size_MHz": 0.881, "highest_NQR_line_MHz": 0.868}, "N13": {"Vzz_1e21_V_per_m2": 2.08, "asymmetry": 0.79, "Vzz_axis": "at 58° to its shortest bond (to Si)", "isotope": "14N", "quadrupole_coupling_size_MHz": 1.03, "highest_NQR_line_MHz": 0.971}, "N14": {"Vzz_1e21_V_per_m2": 1.06, "asymmetry": 0.42, "Vzz_axis": "at 87° to its shortest bond (to Si)", "isotope": "14N", "quadrupole_coupling_size_MHz": 0.523, "highest_NQR_line_MHz": 0.447}, "N15": {"Vzz_1e21_V_per_m2": -1.2, "asymmetry": 0.84, "Vzz_axis": "towards a neighbouring Si", "isotope": "14N", "quadrupole_coupling_size_MHz": 0.593, "highest_NQR_line_MHz": 0.569}}}, "ground_state": {"method": "r²SCAN", "program": "dft", "energy_above_hull_meV_per_atom": 0, "magnetic_order": "none"}, "notes_on_the_results": {"notes": ["By Löwdin's projections, N1's p orbital along the axis of Vzz holds 1.53 electrons, and the two across it 1.48 each on average; N2's p orbital along the axis of Vzz holds 1.42 electrons, and the two across it 1.54 each on average; N6's p orbital along the axis of Vzz holds 1.41 electrons, and the two across it 1.51 each on average. These counts move charge from anions to cations, so they compare only between sites with like neighbours, and to about 0.03 electron. In our tests an imbalance of under 0.2 electron followed the gradient poorly.", "Where the asymmetry is near 1, Vzz's sign and axis say little."]}, "run_times": {"this_property": ["r²SCAN single point with electric field gradients (56 atoms, 60 k-points): 48 s on 16 vCPUs (AMD EPYC).", "r²SCAN single point (56 atoms, 60 k-points): 88 s on 16 vCPUs (AMD EPYC).", "Together these used 36 vCPU-minutes."]}}